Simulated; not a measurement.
{"formula": "MnBe2", "space_group": "P6_3/mmc", "property": "plasma frequency and Fermi velocity", "method": {"name": "r²SCAN", "program": "The DFT code and BoltzTraP2 26.3.1", "known_error": "In our tests on 28 metals, its plasma frequencies missed the measured ones by 13% in the median and were mostly too high, most of all in the magnets Fe and FeSn, at 1.7 and 2.6 times the measured."}, "notes": ["BoltzTraP2 interpolated the bands from 7436 irreducible k-points. The sums over the Fermi surface are at 300 K, without spin–orbit coupling, averaged over magnetic domains. The plasma frequency is Drude's, unscreened. All electrons are taken to have one mean free path λ, which isn't calculated. Correlations that make electrons heavier are left out.", "These are the figures of the magnetic order that is given, and can change much with that order.", "The remaining notes are on the crystal's structure and ground state.", "r²SCAN can give a metal moments that are too large, or that the real one lacks, and can choose the wrong order.", "r²SCAN's large moments on Mn made several metals' volumes over 5% too large in our tests."], "caution": "The crystal's structure or ground state is in some doubt; see the notes after the results.", "values": {"plasma_frequency_eV": 1.71, "rms_fermi_velocity_1e5_m_per_s": 2.33, "resistivity_times_mean_free_path_1e-16_ohm_m2": 43.4, "lowest_plasma_frequency_eV": 1.51, "highest_plasma_frequency_eV": 1.8, "resistivity_times_mean_free_path_along_best_axis_1e-16_ohm_m2": 41.5, "resistivity_times_mean_free_path_along_worst_axis_1e-16_ohm_m2": 47.9}, "structure": {"cell": {"a": 4.31, "c": 6.971}, "sites": [["Mn", "4f", "1/3", "2/3", 0.063], ["Be", "2a", 0, 0, 0], ["Be", "6h", 0.8316, 0.6632, 0.25]], "relaxed_in": "r²SCAN", "starting_structure": "a calculated one from the Materials Project"}, "ground_state": {"method": "r²SCAN", "program": "dft", "energy_above_hull_meV_per_atom": 0, "magnetic_order": "antiferromagnetic"}, "notes_on_the_results": {"notes": ["The plasma frequency is 1.80 eV in the ab plane and 1.51 along c, with a root mean square of 1.71. On their own k-mesh, these sums have 0.19 states per eV and atom at the Fermi level.", "The resistivity times λ is 41.5 × 10⁻¹⁶ Ω m² in the ab plane and 47.9 along c, with a harmonic mean of 43.4.", "The remaining notes are on the crystal's structure and ground state.", "In its magnetic order, a distortion strains the crystal by up to 1.0% and shifts atoms by up to 0.01 Å, which is averaged out in the structure that is given."]}, "run_times": {"this_property": ["r²SCAN single point with band energies, 31 runs (24 atoms, 400 k-points, spin-polarised): from 21 s (bands at 69 k-points) to 58 s (bands at 525 k-points) on 16 vCPUs (AMD EPYC), summing to 23 min.", "BoltzTraP2, band interpolation and Boltzmann transport, 5 runs (24 atoms, 16 bands): from 4 s (69 irreducible k-points) to 52 s (2,790 irreducible k-points) on 4 vCPUs, summing to 77 s.", "BoltzTraP2, band interpolation and Boltzmann transport (24 atoms, 16 bands, 7,436 irreducible k-points): 3.0 min on 32 vCPUs (Intel Xeon).", "Together these used 7.8 vCPU-hours."]}}